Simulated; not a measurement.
{"formula": "CrPd2Pt9", "space_group": "P4/mmm", "property": "relaxed structure and formation energy", "method": {"name": "r²SCAN", "program": "dft", "known_error": "On magnetic metals in our tests, it missed measured formation enthalpies by 0.08 eV per atom and volumes by 2% on average. Its competing phases and elements may have used any of our builds. Put on one zero, their energies agreed within 0.13 meV per atom in nine of ten, but about one magnetic run in fifty ended in another state."}, "notes": ["A learned potential took the relaxation's first steps, and DFT finished it. No distortion of lower symmetry was looked for, except any that an order of spins or orbitals brings, so the crystal may be unstable against one.", "The values with spin–orbit coupling rest on a further run, with no atom moved and the spins started along c. All the others leave it out.", "The hull is built from a list of measured and predicted phases of these elements, in the same method. Most of those were relaxed by a learned potential and then loosely by DFT, which in a few left the potential's cell as it was.", "In our tests the cohesive energies of 22 transition metals missed by 0.4 eV per atom on average, and a compound carries its elements' errors in proportion.", "The states at the Fermi level are averaged over about 0.1 eV.", "A label such as Pt1 counts that element's sites, in the structure's order.", "The formation energy is relative to antiferromagnetic bcc Cr, fcc Pd (ferromagnetic in r²SCAN, unlike the real metal; the moments lower that metal by about 10 meV per Pd atom) and fcc Pt.", "Our list of phases has no other structure of this formula, so none was compared.", "r²SCAN puts the magnetic metals Cr, Fe and Co too low in energy beside many of their compounds, so one that has been made can seem unstable, most of all where that element is among its competing phases. In our tests, the formation energies of CoSb, Co₂P, Zr₂Co, HfCo₂, FeGe, FeSi and Cr₃Si lay about 0.1 to 0.2 eV per atom above measured ones, but those of Pt's alloys with Cr or Fe (CrPt₃, FePt, FePt₃ and Fe₃Pt) lay about as far below.", "r²SCAN can give a metal moments that are too large, or that the real one lacks, and can choose the wrong order."], "caution": "Some of these results are doubtful; see the notes after them.", "values": {"formation_energy_eV_per_atom": -0.143, "energy_above_hull_meV_per_atom": 1, "cohesive_energy_eV_per_atom": 5.38, "band_gap_eV": 0.0, "states_at_fermi_level_per_eV_per_atom": 1.53, "unenhanced_sommerfeld_coefficient_mJ_per_K2_per_mol_of_atoms": 3.62, "density_g_per_cm3": 18.59, "volume_Å3_per_atom": 15.04, "magnetic_order": "antiferromagnetic", "kind_of_order_is_decided_in_this_method": false, "net_moment_μB_per_formula_unit": 0.0, "formation_energy_with_spin_orbit_eV_per_atom": -0.14, "band_gap_with_spin_orbit_eV": 0.0, "states_at_fermi_level_with_spin_orbit_per_eV_per_atom": 1.46, "dimensions_of_bonding": 3, "is_polar": false, "nearest_neighbours_Å": {"Cr–Pt": 2.73, "Pt–Pt": 2.73, "Pd–Pt": 2.77}, "neighbours": {"Cr": "12 Pt (8 at 2.73 and 4 at 2.77 Å) [cuboctahedron]", "Pd": "12 Pt (4 at 2.77, 4 at 2.79 and 4 at 2.80 Å) [cuboctahedron]", "Pt1": "8 Pt at 2.73 Å and 4 Cr at 2.77 Å [cuboctahedron]", "Pt2": "8 Pt (4 at 2.77 and 4 at 2.80 Å) and 4 Pd at 2.79 Å [cuboctahedron]", "Pt3": "4 Pd at 2.77 Å and 8 Pt (4 at 2.79 and 4 at 2.80 Å) [cuboctahedron]", "Pt4": "2 Cr at 2.73 Å, 8 Pt (2 at 2.73, 4 at 2.77 and 2 at 2.79 Å) and 2 Pd at 2.80 Å [cuboctahedron]"}, "shortest_distances_of_other_pairs_Å": {"Cr–Cr": 3.91, "Pd–Pd": 3.91, "Cr–Pd": 3.92}, "lowest_mixture_of_other_formulas": [{"formula": "CrPdPt6", "space_group": "P4/mmm", "share_of_atoms": 0.667, "formation_energy_eV_per_atom": -0.202, "structure_is_from": "Alexandria"}, {"formula": "PdPt3", "space_group": "Cmmm", "share_of_atoms": 0.333, "formation_energy_eV_per_atom": -0.03, "structure_is_from": "Alexandria"}], "energy_above_that_mixture_meV_per_atom": 1}, "structure": {"cell": {"a": 3.91, "c": 11.804}, "sites": [["Cr", "1a", 0, 0, 0], ["Pd", "2g", 0, 0, 0.332], ["Pt", "1c", 0.5, 0.5, 0], ["Pt", "2e", 0, 0.5, 0.5], ["Pt", "2h", 0.5, 0.5, 0.3308], ["Pt", "4i", 0, 0.5, 0.1616]], "relaxed_in": "r²SCAN", "before_relaxation": {"source": "a calculated one from the Alexandria database", "space_group": "P4/mmm", "cell": {"a": 3.942, "c": 11.858}, "sites": [["Cr", "1a", 0, 0, 0], ["Pd", "2g", 0, 0, 0.3311], ["Pt", "1c", 0.5, 0.5, 0], ["Pt", "2e", 0, 0.5, 0.5], ["Pt", "2h", 0.5, 0.5, 0.3302], ["Pt", "4i", 0, 0.5, 0.1602]]}}, "notes_on_the_results": {"notes": ["The relaxed crystal is itself among the listed phases, one from Alexandria.", "The magnetic order is undecided, since the lowest states are too close to rank with confidence."]}, "run_times": {"relaxation_and_ground_state": ["The learned potential PET-OMat, first guess at the structure, which DFT may not use (12 atoms): 10 s on 4 vCPUs (AMD EPYC).", "r²SCAN single point, 4 runs (12 atoms): from 15 s (50 k-points, spin-polarised) to 23 s (324 k-points, spin-polarised, light settings) on 4 vCPUs (AMD EPYC), summing to 77 s.", "r²SCAN single point, 10 runs (spin-polarised): from 15 s (12 atoms, 486 k-points) to 1.9 min (48 atoms, 200 k-points) on 16 vCPUs (AMD EPYC), summing to 6.2 min.", "r²SCAN relaxation, 4 runs (spin-polarised): from 13 s (12 atoms, 196 k-points, 5 steps) to 2.4 min (48 atoms, 200 k-points, 4 steps) on 16 vCPUs, summing to 4.0 min.", "r²SCAN single point with band energies (24 atoms, 400 k-points, bands at 72 k-points, spin-polarised): 83 s on 16 vCPUs (AMD EPYC).", "r²SCAN single point with density of states (24 atoms, 64 k-points, 512-point k-mesh for the density of states, spin-polarised): 42 s on 16 vCPUs (Intel Xeon).", "r²SCAN+SOC single point with density of states (24 atoms, 64 k-points, 512-point k-mesh for the density of states): 2.2 min on 16 vCPUs (AMD EPYC).", "Together these used 3.9 vCPU-hours."]}}